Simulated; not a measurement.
{"material": "Sc₃In on GaP(001)", "family": "metallic compounds on III–V and II–VI semiconductors", "design": {"semiconductor": "GaP", "face": "(001)", "contact": "Sc3In"}, "name": "Sc₃In on GaP(001)", "semiconductor": "GaP", "semiconductor_face": "(001)", "contact": "Sc3In", "contact_structure": "relaxed from COD 2310365", "contact_space_group": "P6_3/mmc", "spin": "none, so any magnetic order is left out", "terminating_element": null, "segregated_element": null, "method": "Periodic cells of alternating semiconductor and contact, each with two interfaces and its own orientation of the contact, which takes the strain. The learned potential PET-MAD chose each cell's endings and arrangement. Our DFT code then relaxed all but the semiconductor's middle in r²SCAN (PAW, 480 eV). A barrier joins r²SCAN's Fermi level to the bulk's HSE06 band edges through the electrostatic potential in that middle, with spin–orbit coupling in the valence edge. It and the interface energy are means of the cell's two interfaces. The interface energy is against the bulk semiconductor and the strained contact, whose strain energy is the learned potential's, at the chemical potentials given, which are in the middle of any range that is left free, and against the pure element for any added atoms. That with no reservoir has each cell at the potentials that favour it least, of those that the two crystals allow. A relaxation has settled once its forces are under 0.12 eV/Å and the next step promises under 0.03 eV, or once they are under 0.35 eV/Å and two steps have gained under 0.03 eV.", "check_against_measurements": {"summary": "This method failed its comparison with measurements on such contacts. Against 47 published barriers of cleanly laid contacts on III–V crystals, nearly all pure metals and two on an antimony-covered face, it was 0.30 eV off (root mean square), and 0.19 eV too low on average. The difference between two contacts on one crystal was 0.22 eV off, which is worse than the 0.17 eV of predicting none, though the difference between two semiconductors under one metal did beat that. These compounds, the ordered alloys and interface energies are unchecked. So these values are this method's, and aren't known to be a real contact's.", "properties": {}}, "notes": ["every interface is clean and at 0 K; the search lets the outer 3 to 4 Å of each crystal mix, which for a reactive metal can take up most or all of the contact, as that may be only 11 Å thick", "the search is short and can miss the lowest arrangement, and the barriers have no image lowering or band bending", "the k-mesh is shifted to leave out the zone's centre, so states at a band's very edge aren't sampled; a negative barrier means that the Fermi level lies in the band, and its size is rough", "VASP supplied the band edges' small steps from the k-mesh to the true extrema, and the spin–orbit shift"], "caution": "Some of these results are doubtful; see the notes after them.", "electron_barrier_eV": 0.82, "hole_barrier_eV": 1.42, "hse06_band_gap_eV": 2.23, "interface_energy_J_per_m2": -1.82, "interface_energy_with_no_reservoir_J_per_m2": -1.2, "values_are": "means over the cells", "cells_without_a_result": 0, "barrier_standard_error_eV": 0.14, "barrier_standard_error_is": "from the 0.14 eV by which such a contact's cells usually scatter", "chemical_potentials_against_the_elements_eV": {"Ga": -0.53, "P": -0.53, "Sc": -0.24, "In": -0.73}, "cells": [{"contact_face": "(10-10)", "contact_strains_percent": [4.5, -0.4], "area_angstrom2": 104.0, "formula": "Ga56In12P65Sc50", "electron_barrier_eV": 0.82, "hole_barrier_eV": 1.42, "interface_energy_J_per_m2": -1.82, "depth_of_the_deepest_atom_whose_bonding_differs_from_the_bulks_angstrom": 4.0, "k_mesh": [4, 2, 1], "largest_force_eV_per_angstrom": 0.055, "relaxation_settled": true, "thickest_mixed_layer_angstrom": 3.8, "contact_atoms": 62, "contact_atoms_over_3.6_angstrom_from_the_semiconductors": 26, "structure_from_the_learned_potential": {"lattice_angstrom": [[3.854, 7.707, 0.0], [-11.561, 3.854, 0.0], [-3.205, 0.384, 36.978]], "species": ["In", "In", "In", "Sc", "Sc", "Sc", "Sc", "Sc", "Sc", "Sc", "Sc", "P", "P", "P", "P", "Sc", "Sc", "P", "Sc", "P", "P", "Sc", "P", "Sc", "Sc", "Sc", "Sc", "Ga", "Ga", "Ga", "Ga", "Ga", "Ga", "Ga", "P", "P", "P", "P", "P", "P", "P", "Ga", "Ga", "Ga", "Ga", "Ga", "Ga", "Ga", "P", "P", "P", "P", "P", "P", "P", "Ga", "Ga", "Ga", "Ga", "Ga", "Ga", "Ga", "P", "P", "P", "P", "P", "P", "P", "Ga", "Ga", "Ga", "Ga", "Ga", "Ga", "Ga", "P", "P", "P", "P", "P", "P", "P", "Ga", "Ga", "Ga", "Ga", "Ga", "Ga", "Ga", "P", "P", "P", "P", "P", "P", "P", "Ga", "Ga", "Ga", "Ga", "Ga", "Ga", "Ga", "P", "P", "P", "P", "P", "P", "P", "Ga", "Ga", "Ga", "Ga", "Ga", "Ga", "Ga", "P", "P", "P", "P", "P", "P", "P", "Ga", "Ga", "Ga", "Ga", "Ga", "Ga", "Sc", "Sc", "Sc", "Sc", "P", "Sc", "P", "P", "Sc", "Ga", "Sc", "Sc", "P", "P", "P", "P", "Sc", "Sc", "Sc", "P", "Sc", "Sc", "Sc", "Sc", "Sc", "In", "In", "In", "In", "In", "In", "Sc", "Sc", "Sc", "Sc", "Sc", "Sc", "Sc", "Sc", "Sc", "Sc", "Sc", "Sc", "Sc", "Sc", "Sc", "Sc", "Sc", "Sc", "In", "In", "In"], "cartesian_positions_angstrom": [[-6.388, 5.922, -14.472], [-0.165, 1.249, -14.231], [-1.454, 7.466, -13.986], [-6.143, 2.881, -14.165], [-0.546, 4.409, -13.998], [-9.107, 6.667, -13.362], [-8.722, 9.852, -13.38], [-3.69, 5.343, -13.156], [-4.995, 8.235, -13.063], [-3.246, 1.946, -12.753], [-9.613, 3.534, -12.774], [1.216, 4.536, -12.097], [2.466, 8.055, -11.893], [-1.977, 4.033, -11.922], [-7.352, 2.564, -11.961], [-6.636, 5.153, -11.713], [0.281, 6.667, -11.186], [-6.925, 9.189, -11.536], [-0.093, 2.464, -11.224], [-9.193, 5.344, -11.014], [-4.533, 6.481, -10.897], [-2.55, 8.144, -10.786], [-3.984, 1.541, -10.21], [-8.664, 7.799, -10.198], [-3.443, 4.146, -9.901], [-7.722, 11.068, -9.784], [-7.897, 3.532, -9.5], [-5.267, 8.767, -9.588], [-6.174, 5.748, -8.983], [-1.254, 5.962, -8.947], [-1.764, 1.843, -8.969], [1.438, 5.905, -8.804], [-10.382, 5.852, -8.754], [-5.799, 1.885, -8.639], [-9.709, 3.86, -7.618], [-1.939, 3.9, -7.622], [-5.723, 3.891, -7.484], [-9.621, 7.75, -7.543], [-5.819, 7.584, -7.553], [-1.892, 7.646, -7.39], [1.977, 7.745, -7.422], [0.03, -0.013, -6.077], [-0.021, 3.864, -6.155], [-7.74, 3.863, -6.132], [-7.699, 7.708, -6.135], [0.028, 7.718, -6.083], [-3.775, 3.868, -6.091], [-3.885, 7.677, -6.143], [0.0, 1.927, -4.769], [0.0, 5.781, -4.769], [-7.708, 5.781, -4.769], [-7.708, 9.634, -4.769], [-3.854, 1.927, -4.769], [-3.854, 5.781, -4.769], [-3.854, 9.634, -4.769], [-5.781, 9.634, -3.406], [-9.634, 5.781, -3.406], [-1.927, 9.634, -3.406], [-5.781, 5.781, -3.406], [1.927, 5.781, -3.406], [-1.927, 1.927, -3.406], [-1.927, 5.781, -3.406], [-9.634, 3.854, -2.044], [1.927, 3.854, -2.044], [-5.781, 3.854, -2.044], [-5.781, 7.708, -2.044], [1.927, 7.708, -2.044], [-1.927, 3.854, -2.044], [-1.927, 7.708, -2.044], [-3.854, 7.708, -0.681], [-7.708, 3.854, -0.681], [0.0, 7.708, -0.681], [-3.854, 3.854, -0.681], [-7.708, 7.708, -0.681], [3.854, 7.708, -0.681], [0.0, 3.854, -0.681], [-3.854, 9.634, 0.681], [-7.708, 5.781, 0.681], [-3.854, 1.927, 0.681], [-3.854, 5.781, 0.681], [-7.708, 9.634, 0.681], [0.0, 1.927, 0.681], [0.0, 5.781, 0.681], [-1.927, 5.781, 2.044], [-1.927, 9.634, 2.044], [1.927, 5.781, 2.044], [-1.927, 1.927, 2.044], [-5.781, 5.781, 2.044], [-5.781, 9.634, 2.044], [-9.634, 5.781, 2.044], [-1.927, 7.708, 3.406], [-5.781, 3.854, 3.406], [1.927, 7.708, 3.406], [-1.927, 3.854, 3.406], [-5.781, 7.708, 3.406], [-9.634, 3.854, 3.406], [1.927, 3.854, 3.406], [0.0, 3.854, 4.769], [0.0, 7.708, 4.769], [-7.708, 7.708, 4.769], [3.854, 7.708, 4.769], [-3.854, 3.854, 4.769], [-3.854, 7.708, 4.769], [-7.708, 3.854, 4.769], [-0.042, 5.78, 6.152], [-3.841, 1.925, 6.135], [-7.723, 9.644, 6.092], [-0.051, 1.909, 6.15], [-3.889, 5.78, 6.106], [-3.777, 9.665, 6.178], [-7.665, 5.752, 6.174], [-9.646, 5.672, 7.405], [-5.79, 9.698, 7.371], [1.931, 5.882, 7.441], [-2.021, 5.744, 7.481], [-1.966, 1.903, 7.562], [-5.73, 5.666, 7.554], [-5.675, 1.978, 7.588], [-9.632, 7.686, 8.718], [-5.676, 7.768, 8.736], [-1.895, 7.677, 8.886], [-2.181, 3.849, 8.876], [-9.732, 3.8, 8.941], [1.962, 7.674, 8.981], [-5.502, 3.866, 9.141], [-0.144, 4.269, 9.842], [-7.613, 3.314, 10.021], [-3.76, 8.317, 10.066], [-7.547, 7.358, 10.072], [-0.004, 7.017, 10.141], [2.459, 5.3, 10.751], [-9.47, 5.66, 10.802], [-6.027, 9.63, 10.876], [-3.059, 3.195, 11.377], [-6.148, 5.433, 11.414], [-0.288, 2.595, 11.613], [-1.15, 0.181, 11.539], [0.205, 8.234, 12.331], [-4.745, 7.638, 12.269], [0.171, 5.2, 12.428], [-8.213, 3.453, 12.601], [-2.321, 9.066, 12.738], [-7.982, 8.243, 12.979], [-5.149, 3.795, 13.026], [-6.953, 10.756, 13.137], [-2.161, 4.618, 13.36], [-8.139, 5.679, 13.292], [0.901, 1.987, 13.845], [-4.095, 6.052, 14.262], [-5.094, 9.247, 14.439], [1.486, 4.664, 14.608], [-3.562, 2.744, 14.697], [0.75, 7.312, 14.779], [-6.84, 4.013, 15.061], [-0.981, 4.717, 15.573], [-7.93, 10.154, 15.551], [-2.051, 8.36, 15.647], [-6.836, 7.192, 15.689], [-1.062, 1.616, 15.91], [-3.909, 4.472, 17.325], [1.163, 5.799, 17.645], [-9.098, 3.223, 17.237], [-3.431, 1.157, 17.541], [-9.773, 6.628, 16.964], [-4.467, 7.747, 17.355], [-6.772, 5.507, 18.116], [-1.677, 6.66, 18.287], [-0.458, 0.155, 18.388], [-6.261, 2.352, 18.271], [-1.113, 3.39, 18.386], [-7.437, 8.644, 18.334], [-4.298, 6.095, 20.103], [0.807, 7.364, 20.464], [-9.273, 4.896, 19.846], [-3.718, 2.962, 20.184], [1.458, 4.165, 20.189], [-4.894, 9.404, 20.16], [-7.067, 7.159, 21.076], [-2.115, 8.34, 21.174], [-0.625, 1.685, 21.091], [-6.55, 3.912, 21.066], [-1.421, 5.088, 20.968], [-7.844, 10.194, 21.052]]}, "structure_relaxed_in_r2scan": {"lattice_angstrom": [[3.854, 7.707, 0.0], [-11.561, 3.854, 0.0], [-3.233, 0.421, 36.935]], "species": ["In", "In", "In", "Sc", "Sc", "Sc", "Sc", "Sc", "Sc", "Sc", "Sc", "P", "P", "P", "P", "Sc", "Sc", "P", "Sc", "P", "P", "Sc", "P", "Sc", "Sc", "Sc", "Sc", "Ga", "Ga", "Ga", "Ga", "Ga", "Ga", "Ga", "P", "P", "P", "P", "P", "P", "P", "Ga", "Ga", "Ga", "Ga", "Ga", "Ga", "Ga", "P", "P", "P", "P", "P", "P", "P", "Ga", "Ga", "Ga", "Ga", "Ga", "Ga", "Ga", "P", "P", "P", "P", "P", "P", "P", "Ga", "Ga", "Ga", "Ga", "Ga", "Ga", "Ga", "P", "P", "P", "P", "P", "P", "P", "Ga", "Ga", "Ga", "Ga", "Ga", "Ga", "Ga", "P", "P", "P", "P", "P", "P", "P", "Ga", "Ga", "Ga", "Ga", "Ga", "Ga", "Ga", "P", "P", "P", "P", "P", "P", "P", "Ga", "Ga", "Ga", "Ga", "Ga", "Ga", "Ga", "P", "P", "P", "P", "P", "P", "P", "Ga", "Ga", "Ga", "Ga", "Ga", "Ga", "Sc", "Sc", "Sc", "Sc", "P", "Sc", "P", "P", "Sc", "Ga", "Sc", "Sc", "P", "P", "P", "P", "Sc", "Sc", "Sc", "P", "Sc", "Sc", "Sc", "Sc", "Sc", "In", "In", "In", "In", "In", "In", "Sc", "Sc", "Sc", "Sc", "Sc", "Sc", "Sc", "Sc", "Sc", "Sc", "Sc", "Sc", "Sc", "Sc", "Sc", "Sc", "Sc", "Sc", "In", "In", "In"], "cartesian_positions_angstrom": [[-6.367, 5.955, -14.453], [-0.177, 1.268, -14.2], [-1.474, 7.484, -13.939], [-6.122, 2.894, -14.121], [-0.541, 4.457, -13.965], [-9.104, 6.669, -13.349], [-8.626, 9.823, -13.313], [-3.714, 5.323, -13.14], [-5.132, 8.228, -12.909], [-3.184, 1.969, -12.822], [-9.599, 3.589, -12.709], [1.254, 4.559, -12.081], [2.553, 8.072, -11.897], [-1.961, 4.065, -11.926], [-7.347, 2.514, -11.961], [-6.693, 5.108, -11.736], [0.303, 6.723, -11.208], [-6.786, 9.399, -11.203], [-0.098, 2.52, -11.161], [-9.176, 5.425, -11.002], [-4.56, 6.341, -10.867], [-2.56, 8.06, -10.865], [-3.955, 1.492, -10.267], [-8.627, 7.867, -10.216], [-3.43, 4.082, -9.929], [-7.86, 11.174, -9.651], [-8.014, 3.422, -9.57], [-5.099, 8.55, -9.585], [-6.223, 5.686, -8.984], [-1.278, 5.967, -8.983], [-1.753, 1.916, -8.947], [1.359, 5.884, -8.79], [-10.273, 5.831, -8.751], [-5.788, 1.856, -8.735], [-9.708, 3.823, -7.596], [-1.945, 3.955, -7.601], [-5.725, 3.835, -7.524], [-9.645, 7.774, -7.53], [-5.849, 7.542, -7.563], [-1.91, 7.65, -7.413], [1.948, 7.766, -7.435], [0.005, -0.01, -6.097], [-0.029, 3.856, -6.162], [-7.734, 3.852, -6.154], [-7.727, 7.721, -6.154], [-0.005, 7.721, -6.092], [-3.793, 3.869, -6.115], [-3.895, 7.673, -6.167], [0.0, 1.927, -4.769], [0.0, 5.781, -4.769], [-7.708, 5.781, -4.769], [-7.708, 9.634, -4.769], [-3.854, 1.927, -4.769], [-3.854, 5.781, -4.769], [-3.854, 9.634, -4.769], [-5.781, 9.634, -3.406], [-9.634, 5.781, -3.406], [-1.927, 9.634, -3.406], [-5.781, 5.781, -3.406], [1.927, 5.781, -3.406], [-1.927, 1.927, -3.406], [-1.927, 5.781, -3.406], [-9.634, 3.854, -2.044], [1.927, 3.854, -2.044], [-5.781, 3.854, -2.044], [-5.781, 7.708, -2.044], [1.927, 7.708, -2.044], [-1.927, 3.854, -2.044], [-1.927, 7.708, -2.044], [-3.854, 7.708, -0.681], [-7.708, 3.854, -0.681], [0.0, 7.708, -0.681], [-3.854, 3.854, -0.681], [-7.708, 7.708, -0.681], [3.854, 7.708, -0.681], [0.0, 3.854, -0.681], [-3.854, 9.634, 0.681], [-7.708, 5.781, 0.681], [-3.854, 1.927, 0.681], [-3.854, 5.781, 0.681], [-7.708, 9.634, 0.681], [0.0, 1.927, 0.681], [0.0, 5.781, 0.681], [-1.927, 5.781, 2.044], [-1.927, 9.634, 2.044], [1.927, 5.781, 2.044], [-1.927, 1.927, 2.044], [-5.781, 5.781, 2.044], [-5.781, 9.634, 2.044], [-9.634, 5.781, 2.044], [-1.927, 7.708, 3.406], [-5.781, 3.854, 3.406], [1.927, 7.708, 3.406], [-1.927, 3.854, 3.406], [-5.781, 7.708, 3.406], [-9.634, 3.854, 3.406], [1.927, 3.854, 3.406], [0.0, 3.854, 4.769], [0.0, 7.708, 4.769], [-7.708, 7.708, 4.769], [3.854, 7.708, 4.769], [-3.854, 3.854, 4.769], [-3.854, 7.708, 4.769], [-7.708, 3.854, 4.769], [-0.045, 5.78, 6.147], [-3.837, 1.929, 6.126], [-7.724, 9.646, 6.088], [-0.044, 1.907, 6.141], [-3.885, 5.777, 6.11], [-3.783, 9.664, 6.164], [-7.662, 5.75, 6.156], [-9.637, 5.66, 7.404], [-5.791, 9.691, 7.386], [1.924, 5.878, 7.452], [-2.019, 5.741, 7.509], [-1.963, 1.899, 7.572], [-5.739, 5.655, 7.567], [-5.679, 1.968, 7.592], [-9.574, 7.651, 8.672], [-5.679, 7.768, 8.729], [-1.89, 7.681, 8.892], [-2.105, 3.843, 8.89], [-9.728, 3.798, 8.955], [1.968, 7.677, 8.951], [-5.52, 3.856, 9.13], [-0.044, 4.202, 9.864], [-7.621, 3.332, 10.046], [-3.777, 8.311, 10.073], [-7.568, 7.366, 10.044], [0.007, 7.012, 10.158], [2.417, 5.256, 10.836], [-9.487, 5.707, 10.829], [-6.074, 9.621, 10.909], [-3.082, 3.145, 11.41], [-6.139, 5.475, 11.434], [-0.329, 2.581, 11.63], [-1.13, 0.16, 11.505], [0.194, 8.242, 12.315], [-4.743, 7.655, 12.277], [0.114, 5.196, 12.404], [-8.185, 3.44, 12.579], [-2.292, 9.109, 12.792], [-8.019, 8.232, 13.044], [-5.156, 3.833, 13.061], [-6.983, 10.735, 13.158], [-2.193, 4.537, 13.384], [-8.18, 5.665, 13.227], [0.858, 2.0, 13.822], [-4.046, 6.095, 14.315], [-5.112, 9.257, 14.424], [1.453, 4.656, 14.636], [-3.589, 2.762, 14.754], [0.791, 7.322, 14.732], [-6.844, 4.099, 15.058], [-1.018, 4.776, 15.584], [-7.907, 10.165, 15.578], [-2.022, 8.325, 15.656], [-6.825, 7.204, 15.712], [-1.042, 1.632, 15.932], [-3.911, 4.504, 17.322], [1.168, 5.788, 17.637], [-9.064, 3.257, 17.271], [-3.395, 1.1, 17.556], [-9.76, 6.661, 16.92], [-4.464, 7.808, 17.377], [-6.786, 5.501, 18.09], [-1.67, 6.617, 18.288], [-0.471, 0.131, 18.393], [-6.224, 2.358, 18.269], [-1.129, 3.355, 18.394], [-7.407, 8.654, 18.344], [-4.356, 6.108, 20.086], [0.823, 7.394, 20.487], [-9.294, 4.962, 19.86], [-3.735, 2.996, 20.184], [1.435, 4.217, 20.203], [-4.873, 9.488, 20.173], [-7.066, 7.229, 21.07], [-2.118, 8.31, 21.16], [-0.671, 1.682, 21.099], [-6.546, 3.954, 21.087], [-1.444, 5.091, 20.983], [-7.839, 10.221, 21.068]]}}], "notes_on_the_results": {"notes": ["in cell 1 the two interfaces together are rich in the semiconductor's anions, as the search could choose among a face's endings and add atoms; a real contact with fewer to draw on could have another barrier", "in its cell the two crystals have mixed, so the interface isn't abrupt: the barrier there is that of the mixed layer found, and not of the contact's own crystal and face, and the interface energy includes the heat of that reaction, as far as this thin cell and short search let it go", "the search could add or remove atoms at the chemical potentials given, as if from a reservoir, and the interface energy includes what that gained; had the two crystals been their only source, with pure elements left over, the same cells would give −1.20 J/m², or less if those elements reacted in turn"]}, "run_times": ["structure search with the learned potential PET-MAD, 2 runs (107 to 183 atoms): 569 to 612 s each on 16 vCPUs (AMD EPYC, Intel Xeon).", "r²SCAN relaxation in our DFT code (183 atoms): 327 s on 16 vCPUs (AMD EPYC).", "r²SCAN single point in our DFT code (183 atoms): 902 s on 60 vCPUs (Intel Xeon)."]}